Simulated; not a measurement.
{"formula": "LuFeO3", "space_group": "Pnma", "property": "relaxed structure and ground state", "method": {"name": "r²SCAN+D4", "program": "dft", "in_general": "The crystal is relaxed with density functional theory in a plane-wave PAW code, using r²SCAN+D4, with spin. That is r²SCAN, a meta-GGA functional, with the D4 correction for dispersion forces. DFT starts from a learned potential's guess (PET-MAD or PET-OMat) where that lies near the starting structure, and from the starting structure too where the guess goes far. A few collinear magnetic orders are tried wherever a moment survives, and the relaxation keeps the starting symmetry unless such an order lowers it. All this is at 0 K, for perfectly ordered crystals, without zero-point energy, spin–orbit coupling or a Hubbard U. D4 adds an attraction between pairs of atoms, whose strength goes by their elements, their numbers of neighbours and their estimated charges, and a term for triples. For many elements the pairs' strength can change abruptly with the number of neighbours, which put steps of up to 40 meV per atom in the energies of their measured crystals as we scaled the cells. Such steps turned up with Be, Na, Mg, K, Ca, Cr, Mn, Fe, Co, Ni, Rb, Sr, Tc, Ru, Pd, In, Sn, Cs, Ba, Eu, Re, Os, Tl and Pb, though seldom with some of them. Smaller ones, of up to about 7 meV per atom, also turned up with some of the other elements, most often Mo and W."}, "notes": ["The dispersion term of r²SCAN+D4 can change abruptly with an atom's number of neighbours. As we scaled measured crystals' cells, this put steps of up to 39 meV per atom in the energies of some with Fe. We didn't check this crystal or its elements' references for such a step. One could make its cell and energy wrong."], "values": {"volume_Å3_per_atom": 10.82, "density_g_per_cm3": 8.56, "formation_energy_eV_per_atom": -2.825, "band_gap_eV": 1.66, "least_direct_gap_eV": 1.66, "magnetic_order": "antiferromagnetic", "net_spin_moment_μB_per_formula_unit": 0.0, "largest_atomic_spin_moment_μB": 3.79}, "structure": {"cell": {"a": 5.544, "b": 7.541, "c": 5.176}, "sites": [["Lu", "4c", 0.0735, 0.25, 0.4777], ["Fe", "4a", 0, 0, 0], ["O", "4c", 0.4535, 0.25, 0.6235], ["O", "8d", 0.1928, 0.5626, 0.6891]], "relaxed_in": "r²SCAN+D4", "starting_structure": "a measured one from the Crystallography Open Database", "before_relaxation": {"space_group": "Pnma", "cell": {"a": 5.547, "b": 7.565, "c": 5.213}, "sites": [["Lu", "4c", 0.0715, 0.25, 0.48], ["Fe", "4a", 0, 0, 0], ["O", "4c", 0.4539, 0.25, 0.6199], ["O", "8d", 0.1929, 0.5621, 0.6893]]}}, "measured": ["Measured at an unlisted temperature: a = 5.547 Å, b = 7.565 Å and c = 5.213 Å (Marezio et al., Acta Crystallographica B 26, 2008, 1970; COD 2107090). The relaxed volume is 1.1% smaller. In the measured cell, the relaxed fractional coordinates put every atom within 0.02 Å of its measured place."], "notes_on_the_results": {"notes": ["Relaxed LuFeO₃: space group Pnma, 20 atoms in the primitive cell, 10.82 Å³ per atom, 8.56 g/cm³", "Neighbours: Lu has 8 O at 2.17 to 2.68 Å [1 more O at 3.18 Å]. Fe has 6 O (2 at 1.99, 2 at 2.01 and 2 at 2.02 Å) [FeO₆ octahedron]. O1 has 2 Fe at 2.01 Å and 2 Lu at 2.17 and 2.24 Å. O2 has 2 Fe at 1.99 and 2.02 Å and 3 Lu (1 at 2.22, 1 at 2.43 and 1 at 2.68 Å). The shortest Lu–Fe distance is 3.03 Å, Lu–Lu 3.64 Å and Fe–Fe 3.77 Å.", "Formation energy: −2.825 eV per atom, from hcp Lu (space group P6_3/mmc, ferromagnetic in r²SCAN+D4, unlike the real metal; the moments lower it by about 25 meV per atom), ferromagnetic bcc Fe (space group Im-3m) and O₂ molecules.", "Magnetism: antiferromagnetic, with no net moment. Spins are opposed in all of the Fe–Fe pairs at 3.77 Å and in all at 3.79 Å. The spins form alternating (110) layers, 2.2 Å apart. The pairs that O bridges at over 140° are Fe–O–Fe at 3.79 Å (142°), all opposed. The moments within atomic spheres, whose radii are about 0.4 of each atom's shortest bond and so grow with it, are Fe ±3.79 μB.", "This is the lowest state found from 18 collinear starts. On the structure relaxed from parallel spins, rougher runs with fewer k-points give the states these energies in meV per Fe, by the share of Fe–Fe pairs that are opposed: this order (all at 3.79 Å, all at 3.81 Å and none at 5.20 Å), −266; half at 3.79 Å, all at 3.81 Å and none at 5.20 Å, −232; none at 3.79 Å, all at 3.81 Å and none at 5.20 Å, −196; all at 3.79 Å, half at 3.81 Å and none at 5.20 Å, −187; parallel, 0. With each relaxed and with the full k-points, this state lies 275 meV per Fe below parallel spins. The list leaves out further states, from −184 up.", "Band gap (r²SCAN+D4): 1.66 eV, direct, at the zone-boundary point k = (0, 0.5, 0.5). Here k is in the reciprocal axes of the conventional cell."]}, "run_times": {"this_calculation": ["r²SCAN+D4 single point, 5 runs (20 atoms): from 13 s (72 k-points, light settings) to 18 s (72 k-points, spin-polarised, light settings) on 4 vCPUs (AMD EPYC), summing to 80 s.", "r²SCAN+D4 single point, 19 runs (spin-polarised): from 6 s (20 atoms, 72 k-points, light settings) to 33 s (40 atoms, 36 k-points, light settings) on 16 vCPUs, summing to 5.1 min.", "r²SCAN+D4 relaxation, 2 runs (20 atoms, spin-polarised): 11 s (54 k-points, 5 steps) and 17 s (90 k-points, 6 steps) on 16 vCPUs (AMD EPYC).", "r²SCAN+D4 single point with band energies, 2 runs (20 atoms, 200 k-points, spin-polarised): 14 s (bands at 10 k-points) and 28 s (bands at 101 k-points) on 16 vCPUs (AMD EPYC).", "Together these used 1.8 vCPU-hours."]}}